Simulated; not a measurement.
{"formula": "Na2Mg(CO3)2", "space_group": "R-3", "property": "the elastic constants, and the bulk, shear and Young's moduli, in a hybrid", "method": {"name": "small strains in a hybrid, starting from the crystal as relaxed in PBE0", "program": "dft", "run_in": "PBE0", "as_run": ["The DFT code strained the relaxed crystal in PBE0. Its stresses are corrected for a coarse k-mesh by runs of r²SCAN."], "by_quantity": ["bulk modulus: PBE0, Hill's mean"], "in_general": "The crystal is strained slightly along each independent direction, in the hybrid that relaxed it and its own magnetic order. Each cell's atoms are relaxed on a coarse k-mesh, and r²SCAN's change of stress on a fine one corrects for that, except in a magnetic or correlated insulator, or where a strain nearly closes r²SCAN's gap. The moduli are Hill's means at 0 K. The DFT code relaxes the crystal and each strained cell's atoms, and gives the stresses. Our own scripts combine them and fit the constants."}, "notes": ["The DFT code strained the relaxed crystal in PBE0. Its stresses are corrected for a coarse k-mesh by runs of r²SCAN."], "caution": "Some of these results are doubtful; see the notes after them.", "structure": {"cell": {"a": 4.932, "c": 16.458}, "sites": [["Na", "6c", 0, 0, 0.1989], ["Mg", "3a", 0, 0, 0], ["C", "6c", 0, 0, 0.4092], ["O", "18f", 0.0447, 0.452, 0.2562]], "relaxed_in": "PBE0", "starting_structure": "a measured one from the Crystallography Open Database"}, "values": {"bulk_modulus_in_GPa": 70, "shear_modulus_in_GPa": 39, "Young's_modulus_in_GPa": 98}, "notes_on_the_results": {"notes": ["Elastic constants in GPa (atoms relaxed under strains of about 1%, x along a and y in the plane of a and b): C₁₁ = 178, C₁₂ = 46.7, C₁₃ = 27.1, C₃₃ = 98.7, C₄₄ = 22.0, C₁₄ = −12.2, C₁₅ = 4.8.", "A polycrystal, by Hill's mean: bulk modulus 69.5 GPa, shear modulus 38.6 GPa, Young's modulus 97.6 GPa, Poisson's ratio 0.27. The crystal is so anisotropic that the mean is only a rough guide, since Reuss's and Voigt's bounds put the shear modulus between 31.6 and 45.6 GPa.", "Held at PBE0's lattice and not its own, and with its atoms relaxed, r²SCAN gives a bulk modulus of 70.3 GPa and a shear modulus of 39.7 GPa."]}, "run_times": {"this_calculation": ["r²SCAN relaxation in a fixed cell for the elastic constants, 5 runs (11 atoms, 196 k-points): from 5 s (6 steps) to 19 s (5 steps) on 16 vCPUs, summing to 58 s.", "PBE0 relaxation in a fixed cell for the elastic constants, 4 runs (11 atoms, 25 k-points): from 7 s (5 steps) to 31 s (4 steps) on 16 vCPUs (AMD EPYC), summing to 58 s.", "r²SCAN single point for the elastic constants, 8 runs (11 atoms): from 5 s (25 k-points) to 16 s (196 k-points) on 4 vCPUs (Intel Xeon), summing to 90 s.", "Together these used 37 vCPU-minutes."]}}